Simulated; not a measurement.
{"formula": "PbUTe2O8", "space_group": "P2_1/c", "property": "electric field gradients and quadrupole couplings", "method": {"name": "r²SCAN+rVV10", "program": "dft", "known_error": "In our tests on 74 crystals, 83 quadrupole couplings of various elements lay typically 10% from the measured ones, and within 25% four times in five, though small ones can be far off."}, "notes": ["The gradients are for atoms at rest. Vzz is the tensor's principal value of largest size. A coupling is the size of eQVzz/h, for the isotope's tabulated quadrupole moment Q (Stone, IAEA, INDC(NDS)-0833, 2021). A site's number counts its element's sites in the structure's order. The gradients are calculated with harder PAW data than usual, which can change the gradients at elements other than U by about a tenth.", "Spin–orbit coupling is left out, which can move the gradients at and beside Pb, U and Te. In our tests it moved some heavy elements' by next to nothing, and Bi's in Bi₂Se₃ by over half.", "The remaining notes are on the crystal's structure and ground state.", "Where empty 5f levels set the gap, that in r²SCAN+rVV10 can be far narrower than a hybrid functional's, and we haven't tested it against measurement.", "With spin–orbit coupling a gap in r²SCAN+rVV10 is usually too narrow, so it needn't be nearer the real one than the gap without."], "caution": "Some of these results are doubtful; see the notes after them.", "structure": {"cell": {"a": 7.707, "b": 7.021, "c": 13.679, "beta": 94.07}, "sites": [["Pb", "4e", 0.0635, 0.1342, 0.3219], ["U", "4e", 0.4503, 0.6531, 0.6911], ["Te", "4e", 0.1479, 0.6854, 0.4529], ["Te", "4e", 0.3143, 0.1621, 0.574], ["O", "4e", 0.0227, 0.1754, 0.9557], ["O", "4e", 0.1112, 0.1506, 0.6407], ["O", "4e", 0.2103, 0.5497, 0.9655], ["O", "4e", 0.2302, 0.6697, 0.7383], ["O", "4e", 0.3345, 0.6103, 0.5421], ["O", "4e", 0.3286, 0.1435, 0.8513], ["O", "4e", 0.4294, 0.169, 0.1799], ["O", "4e", 0.4348, 0.5308, 0.1501]], "relaxed_in": "r²SCAN+rVV10", "starting_structure": "a measured one from the Crystallography Open Database"}, "values": {"sites": {"Pb": {"Vzz_1e21_V_per_m2": -23.0, "asymmetry": 0.63}, "U": {"Vzz_1e21_V_per_m2": 71.8, "asymmetry": 0.75, "Vzz_axis": "towards a neighbouring O"}, "Te1": {"Vzz_1e21_V_per_m2": -51.0, "asymmetry": 0.18}, "Te2": {"Vzz_1e21_V_per_m2": -52.7, "asymmetry": 0.37}, "O1": {"Vzz_1e21_V_per_m2": 10.7, "asymmetry": 0.41, "isotope": "17O", "quadrupole_coupling_size_MHz": 6.61, "highest_NQR_line_MHz": 1.92}, "O2": {"Vzz_1e21_V_per_m2": 11.0, "asymmetry": 0.38, "isotope": "17O", "quadrupole_coupling_size_MHz": 6.83, "highest_NQR_line_MHz": 1.99}, "O3": {"Vzz_1e21_V_per_m2": 11.0, "asymmetry": 0.57, "isotope": "17O", "quadrupole_coupling_size_MHz": 6.84, "highest_NQR_line_MHz": 1.94}, "O4": {"Vzz_1e21_V_per_m2": -1.85, "asymmetry": 0.85, "isotope": "17O", "quadrupole_coupling_size_MHz": 1.14, "highest_NQR_line_MHz": 0.31}, "O5": {"Vzz_1e21_V_per_m2": 9.46, "asymmetry": 0.22, "isotope": "17O", "quadrupole_coupling_size_MHz": 5.86, "highest_NQR_line_MHz": 1.74}, "O6": {"Vzz_1e21_V_per_m2": 2.24, "asymmetry": 0.41, "isotope": "17O", "quadrupole_coupling_size_MHz": 1.38, "highest_NQR_line_MHz": 0.403}, "O7": {"Vzz_1e21_V_per_m2": 6.53, "asymmetry": 0.47, "isotope": "17O", "quadrupole_coupling_size_MHz": 4.04, "highest_NQR_line_MHz": 1.17}, "O8": {"Vzz_1e21_V_per_m2": 10.3, "asymmetry": 0.29, "isotope": "17O", "quadrupole_coupling_size_MHz": 6.35, "highest_NQR_line_MHz": 1.87}}}, "ground_state": {"method": "r²SCAN+rVV10", "program": "dft", "energy_above_hull_meV_per_atom": 0, "magnetic_order": "none"}, "notes_on_the_results": {"notes": ["Where the asymmetry is near 1, Vzz's sign and axis say little.", "The remaining notes are on the crystal's structure and ground state.", "The ground state's band edges weren't searched for again with spin–orbit coupling, so its gap with that may be too wide."]}, "run_times": {"this_property": ["r²SCAN+rVV10 single point with electric field gradients (48 atoms, 60 k-points, 800 eV cutoff): 2.6 min on 16 vCPUs (AMD EPYC)."]}}